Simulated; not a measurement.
{"formula": "Ti4Sb2N", "space_group": "Pbam", "property": "Bader charges", "method": {"name": "r²SCAN, with Bader's analysis of the density", "program": "our DFT code", "known_error": "In our tests on over 100 crystals, our DFT code's and VASP's mean charges of an element differed by 0.01 e in the median, and by about 0.3 e at most, in perchlorates, where our DFT code's match a calculation with all the electrons."}, "notes": ["A Bader charge is not an oxidation state: in a salt it's usually smaller, and in an alloy it also counts how the atoms share the space.", "Our own script averages the atoms' charges, and gives any maximum of the density on a bond between two like atoms of a non-metal or metalloid to those atoms.", "Electrons between the atoms, as in an electride, count as an atom's unless the density has a maximum there.", "The values leave out spin–orbit coupling."], "caution": "The crystal's structure or ground state is in some doubt; see the notes after the results.", "values": {"mean_charges_e": {"Ti": 1.21, "Sb": -1.42, "N": -2.01}, "mean_basin_volumes_Å3": {"Ti": 11.7, "Sb": 29.3, "N": 12.9}}, "structure": {"cell": {"a": 6.931, "b": 10.047, "c": 3.394}, "sites": [["Ti", "4g", 0.1692, 0.0657, 0], ["Ti", "4h", 0.1257, 0.8194, 0.5], ["Sb", "4g", 0.0635, 0.3489, 0], ["N", "2b", 0, 0, 0.5]], "relaxed_in": "r²SCAN", "starting_structure": "a calculated one from the Alexandria database"}, "ground_state": {"method": "r²SCAN", "program": "our DFT code", "energy_above_hull_meV_per_atom": 80, "magnetic_order": "antiferromagnetic", "kind_of_order_is_decided_in_this_method": false}, "notes_on_the_results": {"notes": ["The remaining notes are on the crystal's structure and ground state.", "The magnetic order is undecided, since the lowest states are too close to rank with confidence. DFT often gives a metal weak moments that the real one lacks, so this one's may not be real."]}, "run_times": {"this_property": ["Our DFT code, r²SCAN single point with Bader charges (14 atoms, 384 k-points, spin-polarised): 1.8 min on 16 vCPUs (Intel Xeon)."]}}